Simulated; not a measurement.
{"formula": "NH4MnF3", "space_group": "Pnma", "property": "effective masses", "method": {"name": "r²SCAN+U without spin–orbit coupling or phonons, as the bare bands' conductivity masses, averaged over each edge's carriers at 300 K", "program": "The DFT code and BoltzTraP2 26.3.1"}, "notes": ["A carrier's mass is the harmonic mean over directions.", "The distance to the next band is the least at one k-point, among the states within 0.1 eV of the edge.", "The moments are held in their order, which a real crystal may have lost at 300 K. Another order, even of nearly the same energy, can halve or double a heavy mass.", "Values are capped at 50 mₑ. A heavier mass is only rough, and the interpolation's noise can make it far too light.", "These masses can depend strongly on the U, and with the same U two codes differed by a quarter in one of our tests. Real carriers in such a crystal may hop as small polarons, which are left out.", "Coordinates of k are in the reciprocal axes of the conventional cell.", "The remaining notes are on the crystal's structure and ground state.", "In our tests on five chlorides and bromides, the gap in r²SCAN with a U was up to 1.5 eV too narrow. We have tested no fluoride, whose gap may be several eV too narrow.", "r²SCAN+U can choose the wrong magnetic order, or give one to a crystal that really has none."], "caution": "Some of these results are doubtful; see the notes after them.", "values": {"electron_mass_mₑ": 0.52, "electron_masses_by_direction_mₑ": {"along a": 0.51, "along c": 0.52, "along b": 0.52}, "electron_density_of_states_mass_mₑ": 0.51, "effective_density_of_conduction_states_at_300_K_per_cm3": 9.2e+18, "conduction_bottom_at": "Γ", "distance_to_the_next_conduction_band_of_its_spin_eV": 1.44, "hole_mass_mₑ": 8.7, "hole_masses_by_direction_mₑ": {"along a": 5.6, "along c": 6.2, "along b": "over 50"}, "hole_density_of_states_mass_mₑ": 18, "effective_density_of_valence_states_at_300_K_per_cm3": 2e+21, "valence_top_at": "zone-boundary point k = (0, 0.5, 0.5)", "distance_to_the_next_valence_band_of_its_spin_eV": 0.0}, "structure": {"cell": {"a": 5.931, "b": 8.588, "c": 5.941}, "sites": [["N", "4c", 0.0009, 0.25, 0.502], ["H", "4c", 0.0306, 0.25, 0.6724], ["H", "4c", 0.3296, 0.25, 0.0211], ["H", "8d", 0.0709, 0.1526, 0.429], ["Mn", "4a", 0, 0, 0], ["F", "4c", 0.0192, 0.25, 0.9771], ["F", "8d", 0.2237, 0.0117, 0.2763]], "relaxed_in": "r²SCAN+U (U = 1.7 eV on Mn)", "starting_structure": "a calculated one from the Materials Project"}, "ground_state": {"method": "r²SCAN+U", "program": "dft", "energy_above_hull_meV_per_atom": 0, "magnetic_order": "antiferromagnetic"}, "notes_on_the_results": {"notes": ["Holes, whose edge lies at the zone-boundary point k = (0, 0.5, 0.5): 5.63 mₑ along a, 6.16 along c and 340 along b, with a harmonic mean of 8.75. Their density-of-states mass, with all bands and valleys, is 18.4 mₑ. Two bands of one spin meet at the edge, to within 5 meV."], "on_the_method": {"known_error": "We have no test on magnets or on bands as narrow as its holes', whose masses depend strongly on the functional and the U, and whose real carriers often hop as small polarons."}}, "run_times": {"this_property": ["r²SCAN+U single point with band energies, 6 runs (36 atoms, 150 k-points, spin-polarised): from 22 s (bands at 1 k-point) to 1.8 min (bands at 320 k-points) on 16 vCPUs (Intel Xeon), summing to 6.8 min.", "BoltzTraP2, band interpolation and Boltzmann transport (36 atoms, 10 bands, 466 irreducible k-points): 6 s on 4 vCPUs (Intel Xeon).", "Together these used 1.8 vCPU-hours."]}}